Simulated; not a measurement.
{"formula": "GaNb4Se8", "space_group": "F-43m", "property": "phonon-limited electrical resistivity", "method": {"name": "An attempt at harmonic phonons and their coupling to each spin's electrons by linear response in PBEsol, without spin–orbit coupling", "program": "dft", "known_error": "It leaves out magnons and disorder of the spins, and in our tests it gave 0.24 to 0.79 times the measured resistivities of seven magnets that are ordered at 300 K, and Fe's current a polarisation of 21%, against 77% measured in a film (arXiv:2412.20531)."}, "notes": ["It's in PBEsol since we don't run r²SCAN's linear response on magnets."], "caution": "The crystal's structure or ground state is in some doubt; see the notes after the results.", "values": {"resistivity_300K_microohm_cm": null}, "structure": {"cell": {"a": 10.492}, "sites": [["Ga", "4a", 0, 0, 0], ["Nb", "16e", 0.3973, 0.3973, 0.3973], ["Se", "16e", 0.134, 0.134, 0.134], ["Se", "16e", 0.6343, 0.6343, 0.6343]], "relaxed_in": "r²SCAN", "starting_structure": "a measured one from the Crystallography Open Database"}, "ground_state": {"method": "r²SCAN", "program": "dft", "energy_above_hull_meV_per_atom": 10, "magnetic_order": "ferromagnetic", "kind_of_order_is_decided_in_this_method": false}, "notes_on_the_results": {"notes": ["No value is given. PBEsol loses its moments, so the response would be of another state than the ground state's. Either state may be the real one.", "The remaining notes are on the crystal's structure and ground state.", "The magnetic order is undecided, since the lowest states are too close to rank with confidence. DFT often gives a metal weak moments that the real one lacks, so this one's may not be real."]}, "run_times": {"this_property": ["PBEsol single point, 3 runs (13 atoms): from 8 s (3×3×3 k-mesh, spin-polarised) to 29 s (7×7×7 k-mesh, spin-polarised) on 4 vCPUs, summing to 47 s.", "PBEsol relaxation (13 atoms, 5×5×5 k-mesh, 6 steps): 19 s on 4 vCPUs (AMD EPYC).", "Together these used 4.4 vCPU-minutes."]}}